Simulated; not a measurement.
{"formula": "Li2MoO3(TeO3)", "space_group": "P2_1/c", "property": "relaxed structure and ground state", "method": {"name": "PBE0", "program": "dft", "in_general": "The crystal is relaxed with density functional theory in a plane-wave PAW code, using PBE0, a hybrid functional with a quarter of exact exchange, with spin. DFT starts from a learned potential's guess (PET-MAD or PET-OMat) where that lies near the starting structure, and from the starting structure too where the guess goes far. A few collinear magnetic orders are tried wherever a moment survives, and the relaxation keeps the starting symmetry unless such an order lowers it. All this is at 0 K, for perfectly ordered crystals, without zero-point energy, spin–orbit coupling, a Hubbard U or long-range dispersion forces. Here r²SCAN relaxes each crystal first and searches its magnetic orders. PBE0 then relaxes it again on a coarser k-mesh, and its energy is corrected to the usual mesh by the change that r²SCAN shows between the two. In HSE06, where we tested it, that leaves an error of about 2 meV per atom in an insulator, and up to 20 in a metal. Where both functionals give a crystal no moments and a gap of over 0.15 eV, and r²SCAN shows that the coarser mesh displaces its structure, that is corrected in the same way."}, "values": {"volume_Å3_per_atom": 12.27, "density_g_per_cm3": 4.51, "formation_energy_eV_per_atom": -1.797, "band_gap_eV": 5.06, "least_direct_gap_eV": 5.14, "magnetic_order": "none"}, "structure": {"cell": {"a": 5.368, "b": 13.167, "c": 8.432, "beta": 124.58}, "sites": [["Li", "4e", 0.0328, 0.065, 0.2365], ["Li", "4e", 0.2652, 0.1442, 0.0215], ["Mo", "4e", 0.4745, 0.0909, 0.7543], ["Te", "4e", 0.1809, 0.7102, 0.9319], ["O", "4e", 0.1692, 0.0574, 0.7676], ["O", "4e", 0.1936, 0.6917, 0.7094], ["O", "4e", 0.222, 0.2495, 0.6928], ["O", "4e", 0.3047, 0.018, 0.1647], ["O", "4e", 0.3115, 0.0923, 0.5095], ["O", "4e", 0.3274, 0.6548, 0.4629]], "relaxed_in": "PBE0", "starting_structure": "a measured one from the Crystallography Open Database", "before_relaxation": {"space_group": "P2_1/c", "cell": {"a": 5.383, "b": 13.003, "c": 8.454, "beta": 124.62}, "sites": [["Li", "4e", 0.0323, 0.07, 0.2329], ["Li", "4e", 0.2581, 0.1476, 0.0164], ["Mo", "4e", 0.4702, 0.0897, 0.7528], ["Te", "4e", 0.1861, 0.7078, 0.9346], ["O", "4e", 0.1642, 0.0534, 0.7641], ["O", "4e", 0.1935, 0.6919, 0.7115], ["O", "4e", 0.2164, 0.2489, 0.6916], ["O", "4e", 0.3038, 0.0197, 0.1633], ["O", "4e", 0.3102, 0.0909, 0.5079], ["O", "4e", 0.3346, 0.6559, 0.4671]]}}, "measured": ["Measured at 293 K: a = 5.383 Å, b = 13.003 Å, c = 8.454 Å and β = 124.62° (Nguyen and Halasyamani, Inorganic Chemistry, 2012; COD 4330275). The relaxed volume is 0.8% larger. In the measured cell, the relaxed fractional coordinates put every atom within 0.08 Å of its measured place."], "notes_on_the_results": {"notes": ["Relaxed Li₂MoO₃(TeO₃): space group P2_1/c, 40 atoms in the primitive cell, 12.27 Å³ per atom, 4.51 g/cm³", "Neighbours: Li1 has 5 O (4 at 1.93 to 2.07 and 1 at 2.75 Å) [1 more O at 2.99 Å]. Li2 has 5 O at 1.99 to 2.21 Å. Mo has 6 O (3 at 1.73 to 1.76 and 3 at 2.10 to 2.38 Å) [MoO₆ octahedron, uneven bonds, angles 75 to 104°]. Te has 3 O (1 at 1.86, 1 at 1.90 and 1 at 1.93 Å) [TeO₃ trigonal pyramid]. O1 has 1 Mo at 1.76 Å and 2 Li at 1.93 and 2.21 Å. O2 has 1 Te at 1.93 Å, 1 Mo at 2.10 Å and 1 Li at 2.19 Å. O3 has 1 Te at 1.86 Å, 2 Li at 2.12 and 2.75 Å and 1 Mo at 2.38 Å. O4 has 1 Mo at 1.73 Å and 2 Li at 1.97 and 1.99 Å. O5 has 1 Mo at 1.73 Å and 1 Li at 1.94 Å. O6 has 1 Te at 1.90 Å, 2 Li at 2.07 and 2.12 Å and 1 Mo at 2.16 Å. The shortest Li–Li distance is 2.91 Å and Li–Mo 3.12 Å.", "Formation energy: −1.797 eV per atom, from bcc Li (space group Im-3m), bcc Mo (space group Im-3m), trigonal Te (space group P3_121) and O₂ molecules.", "Magnetism: no moments.", "r²SCAN had relaxed the crystal to 12.22 Å³ per atom.", "Band gap (PBE0): 5.06 eV, indirect, from Γ to a point near k = (0.02, 0.06, 0.48). The least direct gap is 5.14 eV, at Γ. On this structure r²SCAN's gap is 3.42 eV, and its least direct gap is 3.50 eV. Here k is in the reciprocal axes of the conventional cell."]}, "run_times": {"this_calculation": ["The learned potential PET-MAD, first guess at the structure, which DFT may not use (40 atoms): 56 s on 4 vCPUs (AMD EPYC).", "r²SCAN single point, 3 runs (40 atoms): from 13 s to 31 s (both of those: 80 k-points) on 16 vCPUs, summing to 73 s.", "r²SCAN single point (40 atoms, 6 k-points): 13 s on 4 vCPUs (Intel Xeon).", "r²SCAN relaxation (40 atoms, 20 k-points, 8 steps): 40 s on 16 vCPUs (Intel Xeon).", "PBE0 relaxation (40 atoms, 6 k-points, 8 steps): 79 s on 16 vCPUs (AMD EPYC).", "r²SCAN single point with band energies, 2 runs (40 atoms, 20 k-points): 21 s (bands at 80 k-points) and 23 s (bands at 28 k-points) on 16 vCPUs.", "PBE0 single point with band energies (40 atoms, 12 k-points, bands at 1 k-point): 91 s on 16 vCPUs (Intel Xeon).", "Together these used 92 vCPU-minutes."]}}